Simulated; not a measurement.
{"fragment": "CH3", "formula": "CH3", "covered_by": "N(CH3)2*, 5 in the cell, or 4.0 a nm²", "face": "tetragonal MoSi₂(112)", "about": "Part of a network of reactions for the thermal atomic layer deposition of MoSi2 on itself. The slab was cut from the crystal at rev-vdW-DF2's lattice (a = 3.215, c = 7.867 Å), and is 8.3 Å thick, with its lowest 57% of atoms held and Si outermost. In rev-vdW-DF2 it had the lowest surface energy of 19 endings of 9 low-index faces that aren't polar, each in its smallest cell, at chemical potentials midway between those of the film's equilibria with its two neighbouring solids. In rev-vdW-DF2's tests of this slab with Cl, CO and an adatom, a finer k-mesh than the energies' moved an energy of adsorption by up to 0.02 eV (1.8%), a wider cell (where the site was the same) by 0.03 eV (2.3%), and more held layers by 0.09 eV (7.4%), where the percentages are of those energies' mean size. Its outer atoms shift off their symmetric places, in patterns that lie within 0.02 eV a cell of one another. The film is taken to be this form of the crystal, though it may grow in another, or be amorphous.", "method": "Plane-wave PAW DFT in our DFT code. rev-vdW-DF2 made the structures and vibrations, from starts that learned potentials proposed, and r²SCAN+rVV10, optB88-vdW and RPBE are single points on those structures. optB88-vdW is close kin to rev-vdW-DF2, so their agreement shows little. RPBE has no dispersion, so it binds large fragments too weakly, to the slab and to each other. A star marks what is adsorbed. Energies are electronic, with no zero-point energy unless they say so. PET-MAD ran with D3 dispersion. The slab is Mo24Si60, with its lowest 48 atoms held, in a cell of 1.24 nm² by 25 Å, with a dipole correction. Its k-mesh is 2×2 shifted for structures and 3×3 for energies, which are extrapolated from a Gaussian smearing of 0.2 eV. Each energy had a search for lower electronic states. rev-vdW-DF2's also tested for a magnet, and the other methods have spin only where it found one. In a bond or a structure the slab's atoms are marked (s) and the layer's (l), and z is from the slab's highest atom under the layer alone. Atoms count as bonded within 1.22 times the sum of their covalent radii plus 0.1 Å, and hollows of different stacking aren't told apart. Wavenumbers are with the slab held still, so by the reduced mass the stretch of a bond to one of its atoms is too low, by up to about half where that atom is much the lighter. The layer is held still too, so the stretch of a heavy atom's bond to one of its light atoms can be several times too low. The layer's copies are spectators, and whatever the equation names is added to them. Every structure has that same count, which stay whole on the slab but are arranged anew, and its energy is taken against the layer alone, as its own search arranged it, which needn't be the lowest way. What is added can squeeze the spectators into the rest of a small cell, which can cost more than on a wide face at this coverage. Only a metal atom that is added, bare or in a complex, may bond to spectators, and not if one of its ligands is their like. Any other bond to one counts as another species, and so as another step. Whether such a layer would form, or last at a process's temperature, isn't tested here.", "the_layer_alone_in_rev-vdW-DF2": {"copies_by_their_bonds": {"N to 1 Si": 5}}, "known_errors": ["Against 9 binding energies of H, O and small molecules on Ru, Rh and Ir, derived from measurements, the mean absolute error was 0.33 eV (29% of the mean size) in rev-vdW-DF2, 0.49 (43%) in r²SCAN+rVV10, 0.33 (29%) in optB88-vdW and 0.29 (25%) in RPBE. In rev-vdW-DF2, all of them were too strong. RPBE's error is mostly that of NH₃ and two alkanes, which it binds too weakly or not at all. In rev-vdW-DF2, 7 differences between them of over 0.2 eV (0.61 on average) were 25% off, and 100% had the right sign. So rev-vdW-DF2 missed our pass mark (0.2 eV and 25%, with differences under 50% off and 85% right in sign). Trends between faces are barely tested. No measured case had a halogen, a precursor or a large ligand, or was on Mo or a compound.", "That check is of clean faces. Among spectators only two values were checked, water's binding among O on Ru and CO's barrier to burning among O on Rh (with 0.44 of a layer, against the measured 0.5), and the mean absolute error was 0.18 eV (20% of the mean size) in rev-vdW-DF2, 0.33 (37%) in r²SCAN+rVV10, 0.18 (21%) in optB88-vdW and 0.27 (30%) in RPBE. These are too few for a pass.", "A lower arrangement may exist. A fragment that is no step's reactant has seldom had such a start.", "Of 161 random states and tops on covered faces, a search twice as long from another seed found one lower by over 0.1 eV for 29 (18%), by 1.12 eV at most, and only a higher one for 25. It found one for 1 of the 2 that had none.", "In 14 random cases with no spin in the narrower cells, VASP's r²SCAN+rVV10 gave the saddles' heights over their two ends within 0.008 eV of this program's on average (1.0% of their mean size), and 0.04 eV at worst."], "search": "The learned potential PET-MAD relaxed 68 starts, and then 32 changes to the lowest. Some were set aside, as a spectator broke up (14 starts). Another learned potential relaxed the lowest again. DFT relaxed 4 of the proposed structures.", "reaction": "CH3(g) → CH3*", "its_energy_eV": {"covered": {"rev-vdW-DF2": -2.4, "r²SCAN+rVV10": -2.34, "optB88-vdW": -2.41, "RPBE": -1.77, "range": "0.64 eV, 29% of their mean size (0.07 eV without RPBE)", "signs": "agree"}, "clean": {"rev-vdW-DF2": -2.84, "r²SCAN+rVV10": -2.8, "optB88-vdW": -2.82, "RPBE": -2.48}}, "rise_from_the_clean_face_eV": {"rev-vdW-DF2": 0.44, "r²SCAN+rVV10": 0.46, "optB88-vdW": 0.41, "RPBE": 0.71, "range": "0.30 eV, 59% of their mean size (0.05 eV without RPBE)", "signs": "agree"}, "in_rev-vdW-DF2": {"bonded": "C to 1 Si", "bonded_on_the_clean_face": "C to 1 Si", "bonds_to_the_slab_Å": {"C1–Si(s)": [1.91]}, "own_bonds_Å": {"C1–H2": 1.1, "C1–H3": 1.1, "C1–H4": 1.1}, "bader_charge_e": -0.65, "bader_charges_e": {"C1": -0.68, "H2": 0.01, "H3": 0.01, "H4": 0.01}, "work_function_eV": {"the_layer_alone": 3.76, "with_it": 3.74}, "to_the_nearest_spectators_Å": ["H4–H(l) 2.09", "H2–H(l) 2.16", "H2–H(l) 2.18"], "structure_Å": "C1 0.00 0.00 1.88; H2 0.95 -0.09 2.42; H3 -0.46 0.96 2.14; H4 -0.67 -0.81 2.19; Si(s) 0.23 -0.04 -0.02; H(l) -2.37 -1.69 3.03; H(l) 2.58 -1.33 1.71; H(l) 1.90 1.78 1.82"}, "run_times": ["a search for a fragment's layers with the learned potential PET-MAD (165 atoms): 3,953 s on 16 vCPUs (AMD EPYC).", "anneals by molecular dynamics, and relaxations with a learned potential, and not DFT (129 atoms): 100 s on one shared H100.", "relaxations with a learned potential, and not DFT, 2 runs (129 to 133 atoms): 2 s each on one shared H100.", "rev-vdW-DF2 relaxation of a slab in our DFT code, 9 runs (129 to 133 atoms): 95 to 220 s each on 16 vCPUs (AMD EPYC, Intel Xeon).", "rev-vdW-DF2 single point on a slab in our DFT code, with a search for lower electronic states, 3 runs (129 to 133 atoms): 66 to 693 s each on 16 vCPUs (AMD EPYC, Intel Xeon).", "a search for a fragment's poses with the learned potential PET-MAD (88 atoms): 159 s on 16 vCPUs (AMD EPYC).", "a search for a fragment's poses among spectators with the learned potential PET-MAD (133 atoms): 612 s on 16 vCPUs (AMD EPYC).", "r²SCAN+rVV10 single point on a slab in our DFT code, with a search for lower electronic states, 2 runs (129 to 133 atoms): 150 to 216 s each on 16 vCPUs (AMD EPYC).", "optB88-vdW single point on a slab in our DFT code, with a search for lower electronic states, 2 runs (129 to 133 atoms): 42 to 65 s each on 16 vCPUs (AMD EPYC).", "RPBE single point on a slab in our DFT code, with a search for lower electronic states, 2 runs (129 to 133 atoms): 44 to 55 s each on 16 vCPUs (AMD EPYC).", "rev-vdW-DF2 force constants of an adsorbate by finite differences in our DFT code (133 atoms): 922 s on 16 vCPUs (Intel Xeon)."]}